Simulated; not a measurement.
{"formula": "BiCuO2", "space_group": "Immm", "property": "refractive index and optical absorption", "method": {"name": "r²SCAN by independent particles, moved to HSE06's gap, without excitons, local fields, phonons or spin–orbit coupling", "program": "dft", "known_error": "In our tests on 54 crystals with direct gaps over 1.2 eV, it missed the refractive index measured below the gap by 3% on average, while Abbe numbers were about a quarter too high, and absorption near the edge was often only half the measured."}, "notes": ["If p, d or f levels of Bi form a band edge, spin–orbit coupling mixes them, which can brighten a weak or forbidden transition, though not one that parity forbids, and can shrink the spread between polarisations.", "The onsets share the error of HSE06's gap. In our tests on 80 compounds of Cu or Ag, HSE06 missed the measured gap by 0.35 eV on average, and was usually too narrow.", "Coordinates of k are in the reciprocal axes of the conventional cell.", "The remaining notes are on the crystal's structure and ground state.", "r²SCAN binds monovalent Cu in oxides too weakly against divalent Cu and the metal, by about 0.1 eV for each Cu atom in our test against measurement. So it makes Cu₂O unstable against CuO and Cu, though the real one is stable.", "r²SCAN puts Cu's and Ag's filled d levels too high, so such a compound's gap is typically 0.8 to 1.5 eV too narrow, and can close."], "caution": "Some of these results are doubtful; see the notes after them.", "values": {"refractive_index_at_long_wavelengths": 2.45, "electronic_permittivity": 5.99, "refractive_index_at_589_nm": 2.73, "refractive_index_at_589_nm_by_polarisation": {"along a": 2.55, "along b": 3.04, "along c": 2.57}, "birefringence_at_long_wavelengths": 0.226, "birefringence_at_589_nm": 0.49, "abbe_number": null, "onset_of_direct_absorption_at_1_per_μm_eV": 2.05, "onset_above_band_gap_eV": 0.41, "onset_of_direct_absorption_at_10_per_μm_eV": 3.04, "direct_absorption_at_589_nm_per_μm": 1.2, "efficiency_of_an_ideal_solar_cell_0.5_μm_thick_by_direct_absorption_percent": 19.8}, "structure": {"cell": {"a": 3.999, "b": 5.915, "c": 11.15}, "sites": [["Bi", "4i", 0, 0, 0.3053], ["Cu", "4g", 0, 0.2204, 0], ["O", "8l", 0, 0.2518, 0.162]], "relaxed_in": "r²SCAN", "starting_structure": "a calculated one from the Alexandria database"}, "ground_state": {"method": "r²SCAN", "program": "dft", "energy_above_hull_meV_per_atom": 95, "magnetic_order": "none"}, "notes_on_the_results": {"notes": ["Every transition is moved up by 0.79 eV, which makes the least direct gap 1.70 eV, as in HSE06. The band gap in HSE06 is 1.64 eV, and without phonons nothing is absorbed between the two.", "The transition across r²SCAN's least direct gap, at a point near k = (0.56, 0, 0), is weak: its Kane energy 2|p|²/m is 0.07 eV, as a mean over polarisations (0.00 along a, 0.20 along b and 0.00 along c). The first transition at that point whose mean Kane energy is 1 eV or more lies 1.41 eV higher.", "Direct absorption that is under 1 per μm, but can still matter in a thick piece, begins at the least direct gap of 1.70 eV.", "Some polarisation reaches 1 per μm at 1.79 eV, and at 2.51 eV all of them do, a spread of 0.72 eV. By axis, it is first reached at 2.28 eV along a, 1.79 eV along b and 2.51 eV along c.", "Up to 9 eV, the mean ε₂, smoothed, has peaks of 7.2 at 5.2 eV and 6.6 at 6.1 eV.", "Light of 589 nm lies above the direct gap, so the index there is the real part of a complex one, which we haven't tested and which can change fast with the wavelength. The mean index rises by 0.0672 from 656 to 486 nm, for an Abbe number of 25.8, which doesn't count, since the crystal absorbs at or near those wavelengths.", "Sunlight (AM1.5G) offers 24.5 mA/cm² above the band gap of 1.64 eV, of which a film 500 nm thick on a mirror, with no reflection at its front, absorbs 16.2 by direct transitions. With only the radiative loss of a perfect absorber with that gap, a film's efficiency would be 19.8%.", "Spin–orbit coupling, which is left out, narrows the least direct gap by 0.08 eV, and may move the onsets by as much.", "The remaining notes are on the crystal's structure and ground state.", "Another structure of this formula, one from the Materials Project in space group P2_1/m, lies 46 meV per atom below the crystal."]}, "run_times": {"this_property": ["HSE06 single point with band energies (8 atoms, 135 k-points, bands at 5 k-points): 24 s on 16 vCPUs (AMD EPYC).", "r²SCAN single point with independent-particle optics, 2 runs (8 atoms, 240 k-points): 13 s (1 k-point for the optics, 12 empty bands) and 3.9 min (28 empty bands) on 4 vCPUs (AMD EPYC).", "Together these used 23 vCPU-minutes."]}}